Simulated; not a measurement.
{"formula": "InAlAs2", "space_group": "R3m", "property": "point defect", "of": {"defect": "Fe on In's site"}, "method": {"name": "HSE06 supercell at one k-point, with the atoms held where r²SCAN+rVV10 left them after a search in PBEsol, and corrected for its size", "program": "VASP 6.6.1, with our DFT code for the band gap and the permittivities, and pydefect 0.10.1 for the correction", "known_error": "Twelve levels of V to Ni in five semiconductors, none an oxide or halide, lay 0.2 eV too near the valence band on average and up to 0.75."}, "notes": ["Charges from +3 to −3 were calculated, in a supercell of 48 atoms whose images lie 11.0 Å apart. There, at one mean-value k-point, away from Γ, VASP relaxed 32 defect structures with PBEsol, and then, with r²SCAN+rVV10, the best at each charge that the defect held. A relaxation stops, often at its first step in the second functional, once it is predicted to gain under 4 meV more in the first or 8 meV in the second, and that gain is counted. One that runs out of steps may have up to 50 meV left. The size correction (after Kumagai and Oba) uses a static permittivity of 12.2.", "Where Fe has a partly filled d or f shell, its levels are less sure, since its structures and spins are r²SCAN's, and a hybrid too can misplace such a shell.", "Only the nearest neighbours are listed, so longer bonds may be left out."], "caution": "The crystal's structure or ground state is in some doubt; see the notes after the results.", "structure": {"cell": {"a": 4.149, "c": 20.368}, "sites": [["In", "3a", 0, 0, 0], ["Al", "3a", 0, 0, 0.4989], ["As", "3a", 0, 0, 0.1293], ["As", "3a", 0, 0, 0.6186]], "relaxed_in": "r²SCAN+rVV10", "starting_structure": "a guess, made by putting other elements into another crystal's structure, and relaxing or resizing it with learned potentials"}, "values": {"host_band_gap_eV": 1.38, "stable_charges": [0, -1], "transition_levels": [{"charges": "0/-1", "above_valence_band_eV": 0.51, "below_conduction_band_eV": 0.88}]}, "ground_state": {"method": "r²SCAN+rVV10", "program": "our DFT code", "energy_above_hull_meV_per_atom": 25, "magnetic_order": "none"}, "notes_on_the_results": {"notes": ["VASP then ran HSE06 on four of the defect's structures and on the perfect cell, with the atoms held. Those are the states that were stable in r²SCAN or might become so, and the hybrid hasn't tested any other charge. The valence-band top is the perfect cell's highest level, moved by r²SCAN's step from its k-point to the true top, and the gap of 1.4 eV is HSE06's by our DFT code.", "As the Fermi level rises through the gap, the defect's charge goes from 0 to −1. (0/−1) lies 0.51 eV above the valence-band top and 0.88 eV below the conduction-band bottom. No positive state was found to be stable in the gap.", "Counting from the valence-band top, the study from r²SCAN+rVV10's energies, in the same gap, has (0/−1) at 0.82 eV.", "At a charge of −1, with four unpaired electrons and 95% of the atoms' spin on one Fe, it has 4 As at 2.40 to 2.44 Å, where In had 4 As at 2.59 to 2.63 Å. At a charge of 0, with five unpaired electrons and 87% of the atoms' spin on one Fe, it has 4 As at 2.40 to 2.45 Å, where In had 4 As at 2.59 to 2.63 Å.", "In HSE06 some of the charge is in a band at a charge of +1, so that state is left out.", "The remaining notes are on the crystal's structure and ground state.", "The crystal lies 25 meV per atom above another structure of this formula, one from Alexandria in space group I-42d.", "At its size, the gap in r²SCAN+rVV10 is typically 20 to 40% too narrow, by our tests, and can be under half the real one."]}, "run_times": {"this_property": ["Our DFT code, r²SCAN single point, 2 runs (4 atoms): 5 s (108 k-points) and 5 s (392 k-points) on 4 vCPUs (AMD EPYC).", "Our DFT code, r²SCAN single point with band energies, 3 runs (4 atoms): from 5 s (108 k-points, bands at 68 k-points) to 6 s (196 k-points, bands at 4 k-points) on 4 vCPUs (AMD EPYC), summing to 17 s.", "Our DFT code, HSE06 single point with band energies (4 atoms, 196 k-points, bands at 1 k-point): 26 s on 16 vCPUs (AMD EPYC).", "Our DFT code, r²SCAN DFPT Γ-point phonons, permittivity and Born charges with their ground state (4 atoms, 256 k-points, 1,372-point k-mesh for the density and further k-points of its own for the field's response): 38 s on 16 vCPUs (AMD EPYC).", "pydefect, finite-size charge corrections, 37 runs: 2 to 3 s each on 4 vCPUs (Intel Xeon), summing to 77 s.", "Its runs, timed or not, include those on the perfect crystal, and the semilocal search for the defect's structures."]}}